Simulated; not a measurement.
{"formula": "ScTi3", "space_group": "Pmmn", "property": "a calculation that gave no result", "of": {"calculation": "magnetocrystalline anisotropy", "settings": {"functional": "r2SCAN", "self-consistent": false}}, "method": {"name": "magnetocrystalline anisotropy, for the crystal as relaxed in r²SCAN", "program": "dft"}, "caution": "The crystal's structure or ground state is in some doubt; see the notes after the results.", "structure": {"origin_choice": 2, "cell": {"a": 4.751, "b": 6.068, "c": 5.266}, "sites": [["Sc", "2a", 0.25, 0.25, 0.158], ["Ti", "2b", 0.25, 0.75, 0.1889], ["Ti", "4e", 0.25, 0.0046, 0.6611]], "relaxed_in": "r²SCAN", "starting_structure": "a calculated one from the Open Quantum Materials Database"}, "ground_state": {"method": "r²SCAN", "program": "dft", "energy_above_hull_meV_per_atom": 72, "magnetic_order": "antiferromagnetic"}, "notes_on_the_results": {"notes": ["The anisotropy is not settled, since the spins' response to spin–orbit coupling comes out unstable. An unstable response may be the method's fault, or the calculated collinear order may be no minimum.", "The remaining notes are on the crystal's structure and ground state.", "DFT often gives a metal weak moments that the real one lacks, so this one's may not be real."]}, "run_times": {"this_calculation": ["r²SCAN single point with force-theorem magnetic anisotropy, stopped by an error, 3 runs (8 atoms, 256 k-points, spin-polarised): 56 s to 2.2 min each on 16 vCPUs, summing to 4.7 min."]}}